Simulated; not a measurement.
{"property": "capture of carriers at a defect's level", "host": "wurtzite AlN", "formula": "AlN", "space_group": "P6_3mc", "defect": "Li on a site of Al next to Sc on a site of Al", "symbol": "Li_Al–Sc_Al", "level": "(-1/-2)", "series": ["Capture at the levels of Li_Al–Sc_Al in wurtzite AlN", "Capture at the (-1/-2) level of Li_Al in wurtzite AlN, alone and with a neighbouring defect", "Capture at the (-1/-2) level of Sc_Al in wurtzite AlN, alone and with a neighbouring defect"], "method": "Every value is calculated by DFT, and not measured, in our plane-wave PAW DFT code. Each is under its method's name: the screened hybrid HSE06; DD-r²SCAN, which is r²SCAN with a share of 1/ε∞ = 0.236 of unscreened exact exchange; the middle-range hybrid HISS; or plain r²SCAN, whose gap is too narrow. The cell has 160 sites, on r²SCAN's lattice, with one mean-value k-point and smooth cutoffs centred on 480 eV (HSE06 and HISS) and 510 eV (DD-r²SCAN and r²SCAN). Each charge's start came from a search of many sites, shapes and spins in r²SCAN and HSE06, on an earlier build. HSE06 relaxed those starts. To find two states that a downhill path joins, one charge's structure is then given the other charge and relaxed. Each method relaxed both states at those spins, and followed each along the line through the minima, with closed shells kept unpolarised. Lower electronic states were searched for at both minima's structures, and not at the other points. The points take a looser SCF tolerance than the default, which moved a test's energy by under 0.2 meV. Where the carrier leaves its orbital on the defect, the difference of the two curves is extended as a straight line. Levels have Kumagai and Oba's correction (Phys. Rev. B 89, 195205), and count from that method's own band edges. The ions beyond the cell are added, as a second vibration that a point charge displaces, to the relaxation energies, Huang–Rhys factors, light, barriers and cross-sections. Cross-sections follow Alkauskas, Yan and Van de Walle (Phys. Rev. B 90, 075202), on each method's anharmonic curves. All take HSE06's electron–phonon coupling with the bands within 26 meV of the edge, uncorrected for the cell's charge, and a point charge's Sommerfeld factor at HSE06's harmonic mean mass. That analysis is by our own code. There is no spin–orbit coupling, dispersion term, vibrational entropy or narrowing of the gap by vibrations.", "lab_check": {"result": "This kind missed most of the marks that were set before it was compared with measurements. Only its levels passed. The figures are HSE06's, mostly for Si, Ge and GaN, and no gate oxide or silicon nitride was checked.", "levels": "Passed in HSE06 and DD-r²SCAN, and missed in the other two. 55 of 57 were found, and missed by 0.13 eV on average (10% of the gap), and by up to 0.67. DD-r²SCAN's missed by 0.13, HISS's by 0.18 and r²SCAN's by 0.28. Differences within a host missed by 0.14 eV, which is 90% of their mean size, though those over 0.2 eV had the right sign in 93% of pairs. The only three in oxides (Ga₂O₃ and ZnO) were all about 0.4 eV too shallow (34 to 71% of their depth). HSE06's gaps of GaN and AlN are 8% too narrow, and the other hybrids' 5 to 16% too wide. Oxides' gaps may be further off.", "relaxation_energies": "Missed. 20 were too large by 0.17 eV on average (53% of the measured mean), as an offset and not a factor, and the other hybrids' were larger still. In GaN about 0.07 eV of that comes from how the measured ones are defined. Changes within a host were good to 28%, and those over 0.1 eV had the right sign in 96% of pairs. Ten phonon energies were 37% too low, largely as they leave out the ions beyond the cell.", "light": "Missed. All 16 energies were too low, by 0.45 eV on average (17%; DD-r²SCAN's missed by 12% and HISS's by 11%) and by up to 1.3 in ZnO, though changes over 0.2 eV within a host all had the right sign. Ten widths in GaN were within 11% on average, but their order was unreliable.", "cross_sections": "Missed badly. 30 of 44 got a value. The 16 that release under three times their relaxation energy were off by a median factor of 10, and by up to 10⁵. The other 14 were off by a median factor of about 6,000, and by up to 10¹⁰ or more, nearly all too low, as were all 7 at attractive centres.", "barriers": "Missed. The cross-sections' own had a value for only 11, which missed by 0.02 eV on average, or as much as their size. Of the 16 classical barriers on the curves, 8 were under 0.1 eV, and the rest were 0.12 to 2.3 eV. So a high barrier or a small cross-section here doesn't show that the real capture is slow."}, "known_error": "A random sample, of 69 levels of 25 defects, was repeated in HSE06 in a cell about twice as large, at one k-point. In gaps over 2 eV the levels moved by 0.3% of the gap on average, the relaxation energies by 1.5% of their mean and the barriers by 5% of theirs. In narrower gaps those were 1.3%, 7% and 27%, the last mostly in a few cases. Cross-sections typically moved under twofold, but at worst by over 10⁵ (in Ge). By the later, fuller set of those repeats, about one in nine distances between the minima, and one in seven Huang–Rhys factors, moved by 10% or more. Searching 26 crossings in all coordinates changed their barriers by about 20% of their mean, and lowered 5 by over 0.1 eV. In a small cell, VASP's HSE06 repeated 172 sums of the two relaxation energies to 0.3% of their mean in the wider gaps, and to 0.5% in the narrower. In one more it ended in another electronic state, and was 55% higher. A barrier that rests on an extended curve is rough. Searching 61 defects again, with three times the random moves, found a lower state at 7 of their 183 stable charges (4%).", "definitions": "Q is the mass-weighted distance along the straight line from the higher charge's minimum (x = 0) to the lower's (x = 1). A charge's relaxation energy is its energy at the other's structure above its own minimum. Its phonon energy is from the cell's curvature along Q about that minimum, and its Huang–Rhys factor counts the phonons in its relaxation. A barrier on the curves is the least classical energy at which the two states meet, with the carrier at its band's edge. Tunnelling or a crossing off the line can make a real activation energy far lower, and a repulsive centre's field adds to it. Marcus's is (released − λ)²/4λ, for the mean relaxation energy λ, where the two are within twofold. A capture is inverted if it releases more than the final charge's relaxation energy. Light's energies are vertical ones, between the level and that band's edge. They're given where they lie in the gap and both charges keep the carrier on the defect, and don't show that it glows. A width is at half height, for a Gaussian. It takes one vibration along the line for all those in the cell, and so is narrower than they would give wherever soft and stiff ones both take part. A cross-section is for direct capture by many phonons alone, into one final structure, and is the coefficient over √(3kT/m), with the density-of-states mass. It leaves out capture through excited or hydrogen-like states, other vibrations, Auger capture and light, so a real one can be far larger. The carrier is taken to be in its band, though many oxides trap holes by themselves. A host's atom between the sites, with an empty site beside it, has sometimes just swung aside by about 1 Å, with its bonds whole. A small v is a vacancy.", "band_gap_eV": {"HSE06": 5.59, "DD-r²SCAN": 6.65, "HISS": 6.62, "r²SCAN": 4.91}, "level_above_valence_band_eV": {"HSE06": 1.75, "DD-r²SCAN": 2.28, "HISS": 2.21, "r²SCAN": 1.3}, "distance_between_the_minima_u½Å": {"HSE06": 1.15, "DD-r²SCAN": 1.19, "HISS": 1.23, "r²SCAN": 0.98}, "longest_move_of_an_atom_Å": {"HSE06": 0.22, "DD-r²SCAN": 0.23, "HISS": 0.24, "r²SCAN": 0.19}, "part_of_each_relaxation_energy_from_ions_beyond_the_cell_eV": 0.2, "states": [{"charge": -1, "net_spin_μB": 1, "structure_in_HSE06": "One Li lies on a 4-fold site of Al, with 4 N at 1.95 to 2.29 Å. One Sc lies on a 4-fold site of Al, with 5 N at 2.02 to 2.78 Å. Those two atoms are 3.11 Å apart.", "relaxation_energy_eV": {"HSE06": 0.67, "DD-r²SCAN": 0.79, "HISS": 0.88, "r²SCAN": 0.48}, "phonon_energy_meV": {"HSE06": 56, "DD-r²SCAN": 59, "HISS": 61, "r²SCAN": 52}, "Huang_Rhys_factor": {"HSE06": 10.0, "DD-r²SCAN": 12.0, "HISS": 13.0, "r²SCAN": 7.1}}, {"charge": -2, "net_spin_μB": 0, "structure_in_HSE06": "One Li lies on a 4-fold site of Al, with 4 N at 2.00 to 2.06 Å. One Sc lies on a 4-fold site of Al, with 5 N at 1.95 to 2.85 Å. Those two atoms are 2.96 Å apart.", "relaxation_energy_eV": {"HSE06": 0.81, "DD-r²SCAN": 0.9, "HISS": 0.96, "r²SCAN": 0.62}, "phonon_energy_meV": {"HSE06": 65, "DD-r²SCAN": 67, "HISS": 68, "r²SCAN": 62}, "Huang_Rhys_factor": {"HSE06": 11.0, "DD-r²SCAN": 12.0, "HISS": 13.0, "r²SCAN": 8.6}}], "electron_capture": {"reaction": "Li_Al–Sc_Al(-1) + e⁻ → Li_Al–Sc_Al(-2)", "centre": "repulsive", "energy_released_eV": {"HSE06": 3.85, "DD-r²SCAN": 4.37, "HISS": 4.41, "r²SCAN": 3.61}, "barrier_on_the_curves_eV": {"HSE06": "over 2.5", "DD-r²SCAN": "over 2.5", "HISS": "over 2.5", "r²SCAN": "over 2.5"}, "Marcus's_barrier_eV": {"HSE06": "over 2.5", "DD-r²SCAN": "over 2.5", "HISS": "over 2.5", "r²SCAN": "over 2.5"}, "emitted_light_eV": {"HSE06": 3.04, "DD-r²SCAN": 3.47, "HISS": 3.45, "r²SCAN": 2.98}, "its_width_at_0_K_eV": {"HSE06": 0.59, "DD-r²SCAN": 0.61, "HISS": 0.63, "r²SCAN": 0.53}, "absorbed_light_that_frees_the_carrier_eV": {"HSE06": 4.52, "DD-r²SCAN": 5.15, "HISS": 5.28, "r²SCAN": 4.08}, "doubts_on_the_cross_section": "In HSE06 the capture releases over three times its relaxation energy, where one vibration gives far too little, and other routes usually take over.", "direct_multiphonon_cross_section_at_300_K_cm²": {"HSE06": "under 1e-24", "DD-r²SCAN": "under 1e-24", "HISS": "under 1e-24", "r²SCAN": "under 1e-24"}, "in_HSE06": {"coupling_eV_per_u½Å": 0.006, "coupling_taken_at": "Li_Al–Sc_Al(-2)", "Sommerfeld_factor_at_300_K": 0.0077}}, "hole_capture": {"reaction": "Li_Al–Sc_Al(-2) + h⁺ → Li_Al–Sc_Al(-1)", "centre": "attractive", "energy_released_eV": {"HSE06": 1.75, "DD-r²SCAN": 2.28, "HISS": 2.21, "r²SCAN": 1.3}, "barrier_rests_on_an_extended_curve_in": "HSE06, DD-r²SCAN, HISS and r²SCAN", "Marcus's_barrier_eV": {"HSE06": 0.34, "DD-r²SCAN": 0.62, "HISS": 0.46, "r²SCAN": 0.25}, "emitted_light_eV": {"HSE06": 1.08, "DD-r²SCAN": 1.5, "HISS": 1.33, "r²SCAN": 0.82}, "its_width_at_0_K_eV": {"HSE06": 0.47, "DD-r²SCAN": 0.53, "HISS": 0.58, "r²SCAN": 0.41}, "absorbed_light_that_frees_the_carrier_eV": {"HSE06": 2.56, "DD-r²SCAN": 3.18, "HISS": 3.17, "r²SCAN": 1.92}, "doubts_on_the_cross_section": "An attractive centre often captures much faster through its hydrogen-like states.", "direct_multiphonon_cross_section_at_300_K_cm²": {"HSE06": 5.9e-16, "DD-r²SCAN": 1.1e-17, "HISS": 2.7e-16, "r²SCAN": 3.6e-15}, "its_range_among_the_hybrids_in_decades": 1.7, "in_HSE06": {"coupling_eV_per_u½Å": 0.12, "coupling_taken_at": "Li_Al–Sc_Al(-1)", "Sommerfeld_factor_at_300_K": 32.0, "coefficient_at_300_K_cm³_per_s": 5.4e-09, "cross_section_cm²": {"150 K": 8.3e-16, "450 K": 7.3e-16}, "its_activation_energy_near_300_K_eV": 0.0}}, "agreement_between_methods": {"the_level_lies": {"in the gap's lower half": "HSE06, DD-r²SCAN, HISS and r²SCAN"}, "the_lower_barrier_on_the_curves_is": {"the hole's": "HSE06, DD-r²SCAN, HISS and r²SCAN"}, "the_electron's_capture_is": {"inverted": "HSE06, DD-r²SCAN, HISS and r²SCAN"}, "the_hole's_capture_is": {"inverted": "HSE06, DD-r²SCAN, HISS and r²SCAN"}, "range_of_λ_among_the_hybrids_as_percent_of_its_mean": 21}, "atoms_in_HSE06": {"orbital_that_takes_the_carrier": "By Löwdin's projections at x = 0.5 and one k-point, which can make like atoms differ, it has 57% on N6 (mostly p), 7% on N1 (mostly p) and 7% on N2 (mostly p), and 3% on the half of the atoms that is furthest from the defect.", "bonds_and_near_distances_that_change_most_Å_from_-1_to_-2": ["N6–Li1 2.288 → 2.047", "N6–Sc1 2.050 → 1.951", "N3–Li1 1.975 → 2.059", "N3–Sc1 2.784 → 2.854", "N1–Li1 1.946 → 2.001", "N2–Li1 1.951 → 2.006"], "columns": "atom | place at x = 0, in Å from the defect's middle | move to x = 1, in Å | moments at x = 0 and 1, in μB | Bader charges likewise", "nearest_atoms": ["Li1 | 0.79 0.46 -1.25 | 0.03 0.01 0.22 | 0.01 0.00 | 0.86 0.86", "Sc1 | -0.79 -0.46 1.25 | 0.04 0.02 0.04 | 0.03 0.00 | 1.95 1.92", "N1 | 2.43 -0.52 -1.62 | 0.01 -0.01 -0.03 | 0.05 0.00 | -2.41 -2.45", "N2 | 0.78 2.38 -1.62 | 0.00 0.01 -0.03 | 0.05 0.00 | -2.41 -2.44", "N3 | -0.90 -0.52 -1.53 | -0.01 0.00 -0.03 | 0.02 0.00 | -2.42 -2.44", "N4 | -2.49 0.55 0.82 | 0.00 0.01 0.00 | 0.00 0.00 | -2.34 -2.36", "N5 | -0.78 -2.44 0.82 | 0.01 0.00 0.00 | 0.00 0.00 | -2.34 -2.36", "N6 | 0.97 0.56 1.02 | -0.06 -0.03 -0.02 | 0.63 0.00 | -1.73 -2.24", "N7 | -0.78 -0.45 3.38 | -0.02 -0.01 0.05 | 0.02 0.00 | -2.35 -2.38", "Al1 | 2.44 -0.48 1.45 | -0.08 0.04 0.00 | 0.03 0.00 | 2.48 2.48", "Al2 | 0.81 2.36 1.45 | -0.01 -0.09 0.00 | 0.03 0.00 | 2.48 2.48"]}, "curves_in_HSE06": {"columns": "x | Q in u½Å | the cell's energy in eV above its own minimum, of Li_Al–Sc_Al(-1) | of Li_Al–Sc_Al(-2). Brackets mark a point that the curve leaves out, as one charge's electrons are changing their state there or before it, and a dash one that wasn't obtained.", "points": ["-2.34 | -2.68 | 2.595 | 5.858", "-1.70 | -1.95 | 1.393 | 3.985", "-1.10 | -1.27 | 0.595 | 2.513", "-0.53 | -0.61 | 0.140 | 1.387", "0.00 | 0.00 | 0.000 | 0.613", "0.25 | 0.29 | 0.031 | 0.351", "0.50 | 0.57 | 0.123 | 0.159", "0.75 | 0.86 | 0.272 | 0.041", "1.00 | 1.15 | 0.468 | 0.000", "1.47 | 1.69 | (0.795) | 0.150", "1.93 | 2.22 | – | 0.616", "2.38 | 2.74 | – | 1.419", "2.83 | 3.26 | – | 2.625"]}, "host_crystal": {"primitive_cell_Å": ["3.1071 0.0000 0.0000", "-1.5536 2.6908 0.0000", "0.0000 0.0000 4.9789"], "supercell_matrix": [[-4, 0, 0], [1, -2, 2], [2, 5, 0]], "nearest_image_Å": 12.4, "means_over_directions_in_r²SCAN": {"optical_permittivity": 4.24, "static_permittivity": 8.23, "mean_longitudinal_optical_phonon_meV": 113}, "masses_of_one_band_and_valley_in_HSE06": {"electron": {"density_of_states": 0.3, "harmonic_mean": 0.3}, "hole": {"density_of_states": 1.6, "harmonic_mean": 0.64}}}, "run_times": ["HSE06 relaxation and search for lower electronic states in our DFT code, 3 runs (160 atoms): 19 to 29 s each on one H100.", "HSE06 in our DFT code: both charges' relaxations, the points of both curves, and the searches for lower electronic states (160 atoms): 128 s on one H100.", "HSE06 relaxation of the perfect supercell, and band edges in the primitive cell, in our DFT code (160 atoms): 16 s on one H200.", "HSE06 electron–phonon couplings with the band edges in our DFT code (160 atoms): 86 s on one H100.", "DD-r²SCAN in our DFT code: both charges' relaxations, the points of both curves, and the searches for lower electronic states (160 atoms): 139 s on one H100.", "DD-r²SCAN relaxation of the perfect supercell, and band edges in the primitive cell, in our DFT code (160 atoms): 17 s on one H200.", "HISS in our DFT code: both charges' relaxations, the points of both curves, and the searches for lower electronic states (160 atoms): 161 s on one H100.", "HISS relaxation of the perfect supercell, and band edges in the primitive cell, in our DFT code (160 atoms): 34 s on one H200.", "r²SCAN in our DFT code: both charges' relaxations, the points of both curves, and the searches for lower electronic states (160 atoms): 421 s on 32 vCPUs (Intel Xeon 6975P-C).", "r²SCAN relaxation of the perfect supercell, and band edges in the primitive cell, in our DFT code (160 atoms): 12 s on one H200."]}